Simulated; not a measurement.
{"formula": "Rb2CeCuCl8", "space_group": "P-1", "property": "relaxed structure and formation energy", "method": {"name": "r²SCAN+rVV10", "program": "dft", "known_error": "On compounds with a large volume per atom in our tests, it missed measured formation enthalpies by 0.06 eV per atom and volumes by 1.7% on average. Its competing phases and elements may have used any of our builds. Put on one zero, their energies agreed within 0.13 meV per atom in nine of ten, but about one magnetic run in fifty ended in another state."}, "notes": ["A learned potential took the relaxation's first steps, and DFT finished it. No distortion of lower symmetry was looked for, except any that an order of spins or orbitals brings, so the crystal may be unstable against one.", "The hull is built from a list of measured and predicted phases of these elements, in the same method. Most of those were relaxed by a learned potential and then loosely by DFT, which in a few left the potential's cell as it was.", "In our tests the cohesive energies of 22 transition metals missed by 0.4 eV per atom on average, and a compound carries its elements' errors in proportion.", "A label such as Cl1 counts that element's sites, in the structure's order.", "The formation energy is relative to bcc Rb, fcc Ce, fcc Cu and Cl₂ molecules.", "Our list of phases has no other structure of this formula, so none was compared.", "r²SCAN binds monovalent Cu in halides too weakly against divalent Cu and the metal, by 0.3 to 0.5 eV for each Cu atom in our tests against measurement. So it makes the real CuCl, CuBr and CuI unstable, and halides with less Cu too stable.", "Its gap is called direct or indirect in the zone of the magnetic cell, which is twice as large as the crystal's primitive cell and folds its bands.", "Without a U, the gap in r²SCAN+rVV10 of a compound with moments on an open d shell can be several times too narrow.", "r²SCAN+rVV10 can choose the wrong magnetic order, or give one to a crystal that really has none."], "values": {"formation_energy_eV_per_atom": -1.919, "energy_above_hull_meV_per_atom": 61, "cohesive_energy_eV_per_atom": 3.64, "band_gap_eV": 1.05, "gap_is_direct": true, "least_direct_gap_eV": 1.05, "density_g_per_cm3": 3.02, "volume_Å3_per_atom": 30.19, "magnetic_order": "antiferromagnetic", "kind_of_order_is_decided_in_this_method": true, "net_moment_μB_per_formula_unit": 0.0, "dimensions_of_bonding": 3, "is_polar": false, "nearest_neighbours_Å": {"Cu–Cl": 2.21, "Ce–Cl": 2.59, "Rb–Cl": 3.2}, "neighbours": {"Rb": "8 Cl at 3.20 to 3.53 Å", "Ce": "6 Cl (2 at 2.59, 2 at 2.62 and 2 at 2.70 Å) [CeCl₆ octahedron, angles 85 to 95°]", "Cu": "6 Cl (2 at 2.21, 2 at 2.40 and 2 at 3.07 Å) [CuCl₆ octahedron, uneven bonds, angles 81 to 99°]", "Cl1": "1 Cu at 2.21 Å and 3 Rb (1 at 3.20, 1 at 3.47 and 1 at 3.53 Å)", "Cl2": "1 Cu at 2.40 Å, 1 Ce at 2.70 Å and 1 Rb at 3.40 Å", "Cl3": "1 Ce at 2.59 Å and 2 Rb at 3.22 and 3.29 Å", "Cl4": "1 Ce at 2.62 Å, 1 Cu at 3.07 Å and 2 Rb at 3.24 and 3.39 Å"}, "lowest_mixture_of_other_formulas": [{"formula": "Rb2CeCl6", "space_group": "P-3m1", "share_of_atoms": 0.75, "formation_energy_eV_per_atom": -2.372, "structure_is_by_analogy": true}, {"formula": "CuCl2", "space_group": "C2/m", "share_of_atoms": 0.25, "formation_energy_eV_per_atom": -0.804, "structure_is_from": "the Materials Project"}], "energy_above_that_mixture_meV_per_atom": 61}, "structure": {"cell": {"a": 6.741, "b": 7.431, "c": 8.057, "alpha": 75.61, "beta": 72.07, "gamma": 73.43}, "sites": [["Rb", "2i", 0.3922, 0.3613, 0.3245], ["Ce", "1a", 0, 0, 0], ["Cu", "1b", 0, 0, 0.5], ["Cl", "2i", 0.1408, 0.6909, 0.5541], ["Cl", "2i", 0.2344, 0.0263, 0.2069], ["Cl", "2i", 0.1853, 0.6413, 0.015], ["Cl", "2i", 0.2794, 0.0767, 0.6999]], "relaxed_in": "r²SCAN+rVV10", "before_relaxation": {"source": "a calculated one from the Alexandria database", "space_group": "P-1", "cell": {"a": 7.083, "b": 7.936, "c": 8.27, "alpha": 75.39, "beta": 72.38, "gamma": 69.32}, "sites": [["Rb", "2i", 0.3732, 0.3484, 0.3343], ["Ce", "1a", 0, 0, 0], ["Cu", "1b", 0, 0, 0.5], ["Cl", "2i", 0.1587, 0.7001, 0.5441], ["Cl", "2i", 0.2088, 0.0263, 0.2155], ["Cl", "2i", 0.2124, 0.656, 0.0089], ["Cl", "2i", 0.2767, 0.0779, 0.7237]]}}, "notes_on_the_results": {"notes": ["Through its 6 Cl, Ce shares edges with 2 Cu. Through its 6 Cl, Cu shares edges with 2 Ce. That count leaves out Rb."]}, "run_times": {"relaxation_and_ground_state": ["The learned potential PET-MAD, first guess at the structure, which DFT may not use (12 atoms): 17 s on 4 vCPUs (AMD EPYC).", "r²SCAN+rVV10 single point, 21 runs (spin-polarised): from 7 s (12 atoms, 24 k-points, light settings) to 44 s (24 atoms, 72 k-points) on 16 vCPUs (Intel Xeon), summing to 6.4 min.", "r²SCAN+rVV10 single point, 3 runs (12 atoms, 18 k-points, light settings): from 14 s to 20 s (spin-polarised) on 4 vCPUs (Intel Xeon), summing to 48 s.", "r²SCAN+rVV10 relaxation, 2 runs (12 atoms, 60 k-points, spin-polarised): 20 s (2 steps) and 47 s (8 steps) on 16 vCPUs (Intel Xeon).", "r²SCAN+rVV10 single point with band energies, 2 runs (24 atoms, 72 k-points, spin-polarised): 95 s (bands at 52 k-points) and 1.9 min (bands at 96 k-points) on 16 vCPUs (Intel Xeon).", "Together these used 3.0 vCPU-hours."]}}